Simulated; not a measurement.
{"formula": "Cs2RbMo3F12", "space_group": "R-3m", "property": "magnetic ground state among collinear orders", "method": {"name": "r²SCAN+U (U = 2.7 eV on Mo)", "program": "dft", "known_error": "On oxides and halides with a U in our tests, it told rightly whether a magnet has a net moment or is an antiferromagnet in 158 of 184, missed measured ordered moments by 0.3 μB on average, and gave an order to 10 of 11 that really have none. Its competing phases and elements may have used any of our builds. Put on one zero, their energies agreed within 0.13 meV per atom in nine of ten, but about one magnetic run in fifty ended in another state."}, "notes": ["The moments are spins alone, and a site's is that within a sphere whose radius is about 0.4 of its atom's shortest bond. That holds only a third to three quarters of a 4d or 5d ion's spin.", "A label such as F1 counts that element's sites, in the structure's order.", "The gap in r²SCAN+U may be too narrow, but a U on Mo or W can also open a gap in a crystal that is really a metal."], "caution": "Some of these results are doubtful; see the notes after them.", "structure": {"cell": {"a": 7.82, "c": 19.324}, "sites": [["Cs", "6c", 0, 0, 0.3813], ["Rb", "3a", 0, 0, 0], ["Mo", "9d", 0.5, 0, 0.5], ["F", "18h", 0.1308, 0.8692, 0.1489], ["F", "18h", 0.1448, 0.8552, 0.7298]], "relaxed_in": "r²SCAN+U (U = 2.7 eV on Mo)", "starting_structure": "a calculated one from the Alexandria database"}, "values": {"magnetic_order": "ferrimagnetic", "kind_of_order_is_decided_in_this_method": false, "net_moment_μB_per_formula_unit": 3.0, "magnetisation_T": 0.1, "site_moments_μB": {"Mo": [1.69, -1.68], "F1": [0.04, 0.0], "F2": [0.05, -0.05]}, "list_of_orders": [{"order": "the ground state's order (spins opposed in 2/3 of the Mo–Mo pairs at 3.91 Å, 2/3 at 6.77 Å and 2/3 at 6.83 Å)", "energy_meV_per_magnetic_atom": -0.8}, {"order": "spins opposed in 2/3 of the Mo–Mo pairs at 3.91 Å, 2/3 at 6.77 Å and 1/3 at 6.83 Å", "energy_meV_per_magnetic_atom": -0.8}, {"order": "spins opposed in 2/3 of the Mo–Mo pairs at 3.91 Å, 1/3 at 6.77 Å and 1/3 at 6.83 Å", "energy_meV_per_magnetic_atom": -0.8}, {"order": "spins opposed in 2/3 of the Mo–Mo pairs at 3.91 Å, 1/3 at 6.77 Å and 2/3 at 6.83 Å", "energy_meV_per_magnetic_atom": -0.8}, {"order": "parallel spins", "energy_meV_per_magnetic_atom": 0}]}, "ground_state": {"method": "r²SCAN+U", "program": "dft", "energy_above_hull_meV_per_atom": 8}, "notes_on_the_results": {"notes": ["By their coarse meshes of k-points, the list's energies can be several meV off.", "The lowest orders that were compared lie within 1 meV per magnetic atom of each other, so in this method the crystal would order only below about 10 K, if at all, unless other pairs of spins couple more strongly.", "The magnetic order is undecided, since the lowest states are too close to rank with confidence. One of them has opposed spins and no net moment, and the values are for another. Spins are opposed in 2/3 of the Mo–Mo pairs at 3.91 Å.", "This is the lowest state found from seven collinear starts. The list's distances and energies, per Mo, are from rougher runs with fewer k-points, on the structure relaxed from parallel spins. With the full k-points, and relaxed only where that promised a gain, this state lies 0.9 meV per Mo below parallel spins. Relaxing this order promised next to no gain, so its structure is the one to which the parallel start relaxed. The gap depends on the order: in r²SCAN+U and on the same k-points, another state, with opposed spins and no net moment, has a gap that is 0.30 eV wider. The list leaves out further states, from 0.0 up."]}}